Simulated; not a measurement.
{"film": "amorphous InGaZnO₄", "defect": "one added H", "method": "Plane-wave PAW DFT in VASP 6.6.1, with the potentials In_d, Ga_d_GW, Zn, O and H, at 450 eV, in a periodic amorphous cell of about 72 metal atoms, made self-consistent at the one k-point (¼, ¼, ¼). Each run begins with a rough one in PBEsol, which in a charged cell gives a BRMIX warning, as it starts from neutral atoms. Every run is a single point at a structure that r²SCAN relaxed in our DFT code, in a cell that a learned potential had quenched. A defect's structure is a minimum from a search about one site. It needn't be the lowest there, nor its charge the stable one. The cell has one defect for about 100 O, and a uniform background cancels any charge. Its O are matched to the perfect film's by the least movement, which also names any vacant site, and a distance from the defect is from the nearest of that site and its H. r²SCAN and LAK are meta-GGAs, and HSE06 is a screened hybrid. A shift is a core electron's binding energy, as XPS sees it, less its element's mean in the perfect cell. An initial-state shift has no hole, and is that of the depth of r²SCAN's 1s level, for the metals too. A shift with the hole comes from the cost in total energy of taking an electron from one atom's O 1s, In 3d, Ga 2p or Zn 2p shell and out of the cell, while the valence electrons relax, without spin, and the atoms and the other core electrons are held. That cost less the 1s level's depth is set against its mean over eight O, or two atoms of that metal, drawn at random from the perfect cell, and the difference is added to the initial-state shift. A defect's cell is aligned with the perfect one on the levels of the half of the atoms that lie furthest from the defect. The atoms described are any hydroxyl's O, the nearest metal to any H on metal and, where electrons are trapped, the nearby metal or pair of metals whose spheres gain most s electrons in r²SCAN. Beside an H, those must also match the metals that hold the electrons in our DFT code. If that leaves no O or no metal, the most changed one is added, which is that within 4 Å whose 1s level the defect moves most, up or down. In, Ga and Zn count as bonded to O within 2.65, 2.35 and 2.5 Å, and to H within 2.45, 2.2 and 2.25, and H to O within 1.3.", "film's_making": "The film is modelled by 8 cubic, periodic and stoichiometric cells of 168 atoms, with no surface and no hydrogen of their own. A learned potential cooled each from a melt, at 10 K/ps from 1,900 to 700 K, at no pressure. r²SCAN relaxed the cells to zero pressure, though a cube keeps a shear stress of about 1 GPa, and aged them: it put a vacancy (neutral, and +2) or a proton at each O, or a hydride beside each metal atom, relaxed, undid that and relaxed again, and kept any form that was over 0.04 eV lower with no O–O or metal–metal bond. A wider search can still find lower ones. A sputtered or ALD film isn't made so, and its structure may differ.", "known_errors": "An initial-state shift can have the wrong sign beside a defect: in our first 450 or so defects, r²SCAN's hole added 0.4 to 1.0 eV at a hydroxyl, and took 0.3 to 1.0 eV from a metal with trapped electrons, 0.2 ± 0.1 from a hydride's metal and 0.1 ± 0.2 from an O beside a vacancy. Beside a charged defect that was alone, with no free carriers, the shifts would be roughly 0.2 eV higher for each positive charge and lower for each negative one, which can be 100% of them, and that isn't added. The few drawn atoms leave the zero of the shifts with a hole unsure by about 0.04 eV, or 8% of a shift of 0.5 eV. In five defects' cells, a cutoff of 600 eV or four k-points moved r²SCAN's shifts by at most 0.01 eV, or 2% of their mean size. Between gases, such shifts were within about 5% of those of PySCF with all electrons, though each metal had only two or three gases. No larger cell was tried, and no second code has repeated a film.", "lab_check": "Against hydroxyls' measured O 1s shifts in eight crystalline hydroxides and oxyhydroxides, r²SCAN's were 14% (0.16 eV) off on average, mostly too small, which passes our bar of 25%. LAK's and HSE06's were 12% off. In amorphous InGaZnO₄, ZnGa₂O₄ and ZnAl₂O₄, seven separations of O 1s from a metal's line, less the same in that metal's own oxide, were 92% (0.23 eV) off in r²SCAN, which misses that bar, though the sources themselves scatter by 0.1 to 0.3 eV. The shifts of metal–metal bonds in GaSe and InSe had the right sign and were 33% too small, but are too few for a test. No shift at a vacancy or a hydride was checked.", "series": "XPS shifts: added H atoms in amorphous InGaZnO₄", "cell": {"name": "cell 7, site 117", "atoms_with_no_defect": "In24 Ga24 Zn24 O96", "side_Å": 12.85, "film's_density_g/cm³": 5.84}, "charge": "−1", "hydrogen_is": "a hydroxyl", "atoms_within_4_Å_of_the_defect_or_described_below,_by_their_numbers_in_this_cell,_xyz_in_Å": "H 168: 0.00 0.00 0.00; O 127: -0.37 -0.92 0.00; O 117: 0.75 1.40 -0.01; Zn 69: 0.25 -1.31 -1.78; Ga 42: 0.57 1.19 1.81; Ga 44: 0.07 -2.14 1.47; O 79: 0.84 -0.53 2.51; Zn 68: 2.44 1.03 -1.00; O 155: 2.15 -0.92 -1.73; O 89: -1.12 -0.39 -2.80; In 2: -0.34 2.94 -0.99; O 96: -2.41 2.01 -0.45; O 103: -1.09 1.78 2.40; In 6: -2.80 0.11 -1.52; O 109: -1.65 -1.61 2.31; O 118: 1.67 -2.83 0.74; In 8: -2.92 -2.04 0.48; O 135: -1.25 -3.35 0.41; Ga 46: 2.64 -2.40 -0.72; O 134: 0.33 2.34 -2.82; O 88: 1.83 2.23 2.56; In 12: -1.94 0.10 3.40; O 161: 0.02 -3.06 -2.56", "about_this_form": ["Its H is bonded as at charge +1, and metals nearby trap the two further electrons. Except in Ga-rich films with no In, such forms nearly always lie over their site's form at +1 in HSE06, even with the Fermi level at the conduction edge.", "The film doesn't go back once this defect is undone, so its changes include a lasting rearrangement."], "atoms": [{"line": "O 1s of atom 127", "is": "a hydroxyl's O", "neighbours_(and_how_many_O_each_metal_has)": "Zn at 1.93 Å (4 O), Ga at 1.96 Å (6 O); H at 0.992 Å", "from_the_defect_Å": 0.99, "in_the_perfect_film": "In at 2.07 Å (5 O), In at 2.09 Å (5 O), In at 2.26 Å (5 O)", "moved_from_there_Å": 3.11, "initial-state_shift_in_r²SCAN_eV": 0.04, "of_which_the_change_from_the_perfect_film_eV": 0.08, "shift_with_the_hole_eV": {"r²SCAN": 0.59, "LAK": 0.7, "HSE06": 0.58}}, {"line": "In 3d of atom 8", "is": "a metal with a share of the trapped electrons", "neighbours": "O at 2.11, 2.13, 2.27 and 2.56 Å; nearest metal In at 2.94 Å", "from_the_defect_Å": 3.6, "in_the_perfect_film": "O at 2.09, 2.09, 2.19, 2.20 and 2.24 Å; nearest metal Zn at 3.11 Å", "moved_from_there_Å": 0.27, "s_electrons_gained_in_r²SCAN": 0.13, "initial-state_shift_in_r²SCAN_eV": 0.26, "of_which_the_change_from_the_perfect_film_eV": -0.14, "shift_with_the_hole_eV": {"r²SCAN": -0.31, "LAK": -0.3, "HSE06": -0.37}}, {"line": "In 3d of atom 6", "is": "a metal with a share of the trapped electrons", "neighbours": "O at 2.17, 2.18, 2.22 and 2.25 Å; nearest metal In at 2.94 Å", "from_the_defect_Å": 3.19, "in_the_perfect_film": "O at 2.07, 2.11, 2.12, 2.14 and 2.18 Å; nearest metal Zn at 3.18 Å", "moved_from_there_Å": 0.41, "s_electrons_gained_in_r²SCAN": 0.08, "initial-state_shift_in_r²SCAN_eV": 0.45, "of_which_the_change_from_the_perfect_film_eV": 0.49, "shift_with_the_hole_eV": {"r²SCAN": -0.07, "LAK": -0.06, "HSE06": -0.1}}], "other_atoms_within_4_Å": {"columns": "the atom (and its neighbours), its distance from the defect in Å, its initial-state shift in r²SCAN, and the change in that from the perfect film, in eV", "rows": ["O 117 (InGaZn) 1.58 0.22 -0.06", "Zn 69 (4 O) 2.23 0.01 -0.43", "Ga 42 (4 O) 2.24 0.10 0.01", "Ga 44 (6 O, was 5 O) 2.60 -0.05 -0.53", "O 79 (Ga3) 2.70 0.36 -0.37", "Zn 68 (4 O) 2.83 -0.11 0.10", "O 155 (GaZn3) 2.91 0.32 0.06", "O 89 (In2Zn2) 3.04 0.22 -0.22", "In 2 (6 O, was 5 O) 3.12 0.34 -0.04", "O 96 (In3Zn) 3.17 0.48 0.21", "O 103 (In2Ga) 3.18 0.41 -0.01", "O 109 (In2GaZn) 3.26 0.05 -0.33", "O 118 (InGa2) 3.37 -0.18 -0.21", "O 135 (In2GaZn) 3.60 -0.34 -1.14", "Ga 46 (4 O) 3.64 -0.26 0.00", "O 134 (InZn2) 3.68 -0.40 -0.09", "O 88 (Ga2Zn) 3.86 -0.05 -0.05", "In 12 (5 O) 3.91 0.29 -0.10", "O 161 (In2GaZn) 3.99 0.20 -0.05"]}, "initial-state_shifts_in_r²SCAN_of_the_cell's_95_O_other_than_a_hydroxyl's": {"mean_change_from_the_perfect_film_of_the_12_within_4_Å_eV": -0.19, "greatest_eV": {"here": 0.77, "at_the_same_sites_in_the_perfect_film": 0.81}, "number_over_+0.8_eV": {"here": 0, "at_the_same_sites_in_the_perfect_film": 1}}, "rough_addition_to_the_shifts_beside_the_defect_if_it_were_alone,_with_no_background_or_free_carriers,_as_a_point_charge_in_the_film's_calculated_static_permittivity_eV": -0.2, "mean_seconds_for_one_hole_on_16_vCPUs,_with_the_last_two_starting_from_r²SCAN's_orbitals": {"the start in PBEsol": 247, "r²SCAN": 396, "LAK": 488, "HSE06": 2567}, "run_times": ["r²SCAN ground state, with core levels and field gradients, in VASP, 2 runs (168 to 169 atoms): 541 to 693 s each on 16 vCPUs (AMD EPYC).", "single points with a core hole in r²SCAN, then LAK, then HSE06, in VASP, 3 runs (169 atoms): 3,319 to 3,919 s each on 16 vCPUs (AMD EPYC, Intel Xeon).", "LAK ground state, with core levels and field gradients, in VASP (169 atoms): 810 s on 16 vCPUs (Intel Xeon).", "HSE06 ground state, with core levels and field gradients, in VASP (169 atoms): 3,271 s on 16 vCPUs (AMD EPYC)."]}